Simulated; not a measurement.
{"formula": "TlSrUBr6", "space_group": "P-31c", "property": "refractive index and optical absorption", "method": {"name": "r²SCAN+U by independent particles, moved to HSE06's gap, without excitons, local fields, phonons or spin–orbit coupling", "program": "dft", "known_error": "We have no test on magnets, and in our tests on 54 other crystals with direct gaps over 1.2 eV, it missed the refractive index measured below the gap by 3% on average."}, "notes": ["In a magnet one shift for all transitions is crude, and those within an ion's own shell, which colour many such crystals, are missing. With Tl and uranium, spin–orbit coupling could lower the edge by anything from almost nothing to about 1.2 eV, and no value from this spectrum is corrected for that. If p, d or f levels of Tl and uranium form a band edge, spin–orbit coupling mixes them, which can brighten a weak or forbidden transition, though not one that parity forbids. r²SCAN+U misplaces the f levels of uranium, so the transitions from or to them are unreliable.", "Spin–orbit coupling, which is left out, splits a partly filled f shell, and may change the gap and this spectrum markedly.", "The onsets share the error of HSE06's gap. We have no test on such magnets, and in our tests on four magnetic dioxides of actinides HSE06 missed the measured gap by 0.3 eV on average.", "The remaining notes are on the crystal's structure and ground state.", "The ground state's moments on uranium are the spins alone, without the orbital moments that spin–orbit coupling brings. The real moments on uranium, and their order, may be quite different, or they may vanish.", "In our tests on UO₂, CeO₂ and CeF₃, the gap in r²SCAN+U was about 1 to 3 eV too narrow (against the measured gaps in Chen and Kaltsoyannis, J. Phys. Chem. C 126, 11426, 2022; Lukens et al., Chemical Science, 2023; and Itoh et al., Journal of Luminescence, 2009).", "With spin–orbit coupling a gap in r²SCAN+U is usually too narrow, so it needn't be nearer the real one than the gap without.", "r²SCAN+U can choose the wrong magnetic order, or give one to a crystal that really has none."], "caution": "The crystal's structure or ground state is in some doubt; see the notes after the results.", "values": {"refractive_index_at_long_wavelengths": 1.82, "electronic_permittivity": 3.3, "refractive_index_at_589_nm": 1.88, "refractive_index_at_589_nm_by_polarisation": {"across c": 1.89, "along c": 1.86}, "birefringence_at_long_wavelengths": 0.024, "birefringence_at_589_nm": 0.026, "abbe_number": 16, "onset_of_direct_absorption_at_1_per_μm_eV": 3.04, "onset_above_band_gap_eV": 0.02, "onset_of_direct_absorption_at_10_per_μm_eV": 3.53, "direct_absorption_at_589_nm_per_μm": 0, "efficiency_of_an_ideal_solar_cell_0.5_μm_thick_by_direct_absorption_percent": 4.0}, "structure": {"cell": {"a": 7.793, "c": 13.813}, "sites": [["Tl", "2b", 0, 0, 0], ["Sr", "2c", "1/3", "2/3", 0.25], ["U", "2d", "2/3", "1/3", 0.25], ["Br", "12i", 0.012, 0.3693, 0.6298]], "relaxed_in": "r²SCAN+U (U = 1 eV on uranium)", "starting_structure": "a calculated one from the Alexandria database"}, "ground_state": {"method": "r²SCAN+U", "program": "dft", "energy_above_hull_meV_per_atom": 38, "magnetic_order": "ferromagnetic", "kind_of_order_is_decided_in_this_method": false}, "notes_on_the_results": {"notes": ["Every transition is moved up by 0.60 eV, which makes the least direct gap 3.02 eV, as in HSE06. That is also its band gap.", "The transition across r²SCAN+U's least direct gap, at M, is weak: its Kane energy 2|p|²/m is 0.24 eV, as a mean over polarisations (0.20 across c and 0.34 along c). That is summed over the 6 transitions within about 0.03 eV of the lowest. The first transition at that point whose mean Kane energy is 1 eV or more lies 2.35 eV higher.", "The polarisations' onsets lie close together: their spread, from where one reaches 1 per μm to where all do, is 0.02 eV.", "Up to 10 eV, the mean ε₂, smoothed by 0.1 eV, has peaks of 0.94 at 3.4 eV and 5.2 at 6.5 eV.", "Sunlight (AM1.5G) offers 1.7 mA/cm² above the band gap of 3.02 eV, of which a film 500 nm thick on a mirror, with no reflection at its front, absorbs 1.6. With only the radiative loss of a perfect absorber with that gap, a film's efficiency would be 4.0%.", "The remaining notes are on the crystal's structure and ground state.", "The magnetic order is undecided, since the lowest states are too close to rank with confidence. The spins lie 7.8 Å or more apart and hardly couple, so they would be paramagnetic at all but the lowest temperatures.", "The gap depends on the order: in r²SCAN+U and on the same k-points, another state, with opposed spins and no net moment, has a gap that is 0.08 eV wider."]}, "run_times": {"this_property": ["HSE06 single point with band energies (18 atoms, 12 k-points, bands at 3 k-points, spin-polarised): 5.3 min on 16 vCPUs (Intel Xeon).", "HSE06 single point with band energies (18 atoms, 12 k-points, bands at 3 k-points, spin-polarised): 6.8 min on 32 vCPUs (Intel Xeon).", "PBEsol+U single point, 5 runs (18 atoms, 2×2×2 k-mesh, spin-polarised): 27 s to 8.9 min each on 4 vCPUs (Intel Xeon), summing to 22 min.", "PBEsol+U search for the lowest filling of the orbitals (18 atoms, 2×2×2 k-mesh, spin-polarised, light settings): 16 min on 4 vCPUs (Intel Xeon).", "r²SCAN+U single point with independent-particle optics, 2 runs (18 atoms, 75 k-points, spin-polarised): 62 s (1 k-point for the optics, 74 empty bands) and 18 min (155 empty bands, k·p interpolation between the k-points) on 16 vCPUs (Intel Xeon).", "Together these used 12 vCPU-hours."]}}